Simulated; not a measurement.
{"formula": "Ti2Mn2Rh2GaAl", "space_group": "P-4m2", "property": "orbital make-up of the electronic states", "method": {"name": "r²SCAN, with Löwdin's projections of the states", "program": "our DFT code", "known_error": "In our tests on 61 crystals, our DFT code and VASP agreed within 0.05 eV on a centre and 1 point on a share nine times in ten, but another choice of orbitals often changes a share by 10 to 60% of itself, and typically moves a centre by 0.1 eV, or by 0.3 for an early metal's d and 0.7 for a metal's p."}, "notes": ["Our DFT code projects the states on free atoms' orbitals, made orthogonal by Löwdin's method, and our own script averages over energy, so counts and shares are approximate.", "A shell's centre is the mean energy of the middle 80% of its filled states, over all its element's atoms, and its marks are the means around their 10% and 90% points. Its count includes its share of the bonds, so a formally empty shell has one too.", "Energies are from the valence-band top, and states are counted down to −12 eV, or −17 for Ti 3d, Ga 4s, Ga 4p and Al 3p. A shell may have gaps between its marks, so its centre is a mean and needn't be a level. Weight in a distant band can pull a mark far out, and the centre too.", "The shares of the highest filled and the lowest empty state are means over any states that are degenerate with them. Those within 0.3 eV can differ, since a flatter band nearby can outweigh that state.", "The rest of the states lies in shells that aren't named, such as most elements' outer s, or in no orbital, as between the atoms. Most metals' empty p shells aren't projected on, so their neighbours' counts and shares take in part of that weight.", "The remaining notes are on the crystal's structure and ground state.", "r²SCAN can choose the wrong magnetic order, or give one to a crystal that really has none."], "caution": "The crystal's structure or ground state is in some doubt; see the notes after the results.", "structure": {"cell": {"a": 4.416, "c": 5.873}, "sites": [["Ti", "1a", 0, 0, 0], ["Ti", "1c", 0.5, 0.5, 0.5], ["Mn", "2g", 0, 0.5, 0.2477], ["Rh", "2g", 0, 0.5, 0.7469], ["Ga", "1b", 0.5, 0.5, 0], ["Al", "1d", 0, 0, 0.5]], "relaxed_in": "r²SCAN", "starting_structure": "a calculated one from the Open Quantum Materials Database"}, "values": {"filled_shells": {"Ti 3d": {"electrons_per_atom": 2.9, "centre_eV": -2.25, "lower_mark_eV": -4.9, "upper_mark_eV": -0.4}, "Mn 3d": {"electrons_per_atom": 5.6, "centre_eV": -2.98, "lower_mark_eV": -4.5, "upper_mark_eV": -0.8}, "Rh 4d": {"electrons_per_atom": 8.3, "centre_eV": -3.3, "lower_mark_eV": -4.8, "upper_mark_eV": -1.8}, "Ga 4s": {"electrons_per_atom": 1.2, "centre_eV": -7.59, "lower_mark_eV": -8.9, "upper_mark_eV": -3.0}, "Ga 4p": {"electrons_per_atom": 2.8, "centre_eV": -3.43, "lower_mark_eV": -5.7, "upper_mark_eV": -0.8}, "Al 3p": {"electrons_per_atom": 2.7, "centre_eV": -3.33, "lower_mark_eV": -5.6, "upper_mark_eV": -0.8}}, "shares_within_0.3_eV_of_the_valence_band_top_percent": {"Ti 3d": 35, "Mn 3d": 32, "Rh 4d": 14, "Al 3p": 7, "Ga 4p": 6, "the rest": 6}, "shares_within_0.3_eV_of_the_conduction_band_bottom_percent": {"Mn 3d": 42, "Ti 3d": 35, "Rh 4d": 11, "Ga 4p": 2, "Al 3p": 2, "the rest": 7}, "shares_of_the_highest_filled_state_percent": {"Ti 3d": 35, "Mn 3d": 35, "Rh 4d": 13, "Al 3p": 6, "Ga 4p": 4, "the rest": 7}, "shares_of_the_lowest_empty_state_percent": {"Mn 3d": 40, "Ti 3d": 40, "Rh 4d": 6, "Ga 4p": 4, "the rest": 9}}, "ground_state": {"method": "r²SCAN", "program": "our DFT code", "energy_above_hull_meV_per_atom": 54, "magnetic_order": "antiferromagnetic"}, "notes_on_the_results": {"notes": ["The remaining notes are on the crystal's structure and ground state.", "In its magnetic order, a distortion strains the crystal by up to 0.7%, which is averaged out in the structure that is given.", "Calculated moments can open a gap as narrow as this crystal's in one that is really a metal, as r²SCAN's do in TaSe₂, though a real gap may also be wider."]}, "run_times": {"this_property": ["Our DFT code, r²SCAN single point with density of states (16 atoms, 6×6×6 k-mesh, 10×10×10 k-mesh for the density of states, spin-polarised): 4.4 min on 16 vCPUs (Intel Xeon)."]}}